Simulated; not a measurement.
{"formula": "NaI", "space_group": "Fm-3m", "property": "the cohesive energy, and the share of it that comes from correlation", "method": {"name": "AFQMC on cohesion, starting from the crystal as relaxed in r²SCAN+rVV10", "program": "Our DFT code; VASP 6.6.1", "as_run": ["Our DFT code calculated the energy by auxiliary-field quantum Monte Carlo (AFQMC) for the structure that r²SCAN+rVV10 relaxed, in a supercell of 8 atoms at one k-point, with a basis made from PBEsol's orbitals. VASP carried it to the infinite crystal by the random-phase approximation (RPA) on Hartree–Fock orbitals."], "by_quantity": ["cohesive energy: AFQMC"], "in_general": "Auxiliary-field quantum Monte Carlo (AFQMC), without a constraint, in a supercell of up to 168 electrons, carried to the infinite crystal by Hartree–Fock and the random-phase approximation (RPA). It leaves out vibrations and spin–orbit coupling. Our DFT code does the random walk, with harder atomic datasets than a ground state's, at their own cutoff. VASP gives Hartree–Fock and the RPA. Our own scripts choose the supercells, extrapolate in the basis and the k-mesh, and add the parts.", "caveats": ["The error is judged from tests against measurements, the walk's noise and the supercell's shape."]}, "notes": ["Our DFT code calculated the energy by auxiliary-field quantum Monte Carlo (AFQMC) for the structure that r²SCAN+rVV10 relaxed, in a supercell of 8 atoms at one k-point, with a basis made from PBEsol's orbitals. VASP carried it to the infinite crystal by the random-phase approximation (RPA) on Hartree–Fock orbitals.", "All of these leave out spin–orbit coupling, which lowers a free atom of I. That would make a measured cohesive energy lower by up to 0.15 eV per atom, which the error doesn't include.", "The error is judged from tests against measurements, the walk's noise and the supercell's shape. Much of it cancels between two forms of one formula, whose corrections have differed by about 0.02 eV per atom in our runs. The walk had 182 orbitals, and was carried to a complete basis by walking with more for each electron in a cell of 2 atoms."], "caution": "Some of these results are doubtful; see the notes after them.", "structure": {"cell": {"a": 6.397}, "sites": [["Na", "4a", 0, 0, 0], ["I", "4b", 0.5, 0.5, 0.5]], "relaxed_in": "r²SCAN+rVV10", "starting_structure": "a measured one from the Crystallography Open Database"}, "values": {"cohesive_energy_by_AFQMC_in_eV_per_atom": 2.78, "correction_by_AFQMC_to_the_cohesive_energy_in_eV_per_atom": 0.01, "share_of_the_cohesive_energy_that_comes_from_correlation_in_%": 29}, "notes_on_the_results": {"notes": ["Cohesive energy by AFQMC: 2.78 ± 0.06 eV per atom, from free atoms that are calculated in the same way, without zero-point motion.", "r²SCAN+rVV10 itself gives 2.77 eV per atom, so the correction by AFQMC is 0.01 ± 0.06.", "That correction is no more than its error, so it doesn't settle whether the two methods disagree.", "On the same structure, Hartree–Fock gives 1.97 eV per atom, and with the RPA's correlation on its orbitals it gives 2.58. The walk adds 0.20 to that, since the RPA overstates the free atoms' correlation more than the crystal's. So correlation gives 29 ± 1% of the cohesive energy."], "on_the_method": {"uncertainty_of_the_calculation": {"cohesive energy": "0.06 eV per atom"}}}, "run_times": {"this_calculation": ["Our DFT code, PBEsol ground state (2 atoms, 4×4×4 k-mesh): 1 s on 4 vCPUs (Intel Xeon).", "Our DFT code, free-projection AFQMC energy with its PBEsol orbitals (8 atoms, 1 k-point, 56 correlated electrons, 182 orbitals, statistical error of 0.7 meV per atom): 13 min on 32 vCPUs (Intel Xeon).", "Our DFT code, free-projection AFQMC energy with its PBEsol orbitals, 3 runs (2 atoms, 1 k-point, 14 correlated electrons): from 13 s (46 orbitals, statistical error of 0.8 meV per atom) to 6.7 min (161 orbitals, statistical error of 1.2 meV per atom) on 16 vCPUs (Intel Xeon), summing to 7.6 min."]}}